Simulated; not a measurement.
{"material": "amorphous Ta₇₄Al₂₆ oxide", "family": "amorphous high-κ oxides", "design": {"base": "Ta", "second": "Al", "second_percent": 26, "third": null, "third_percent": 0, "fourth": null, "fourth_percent": 0, "nitrogen": 0}, "nominal_atomic_percent": {"Al": 8.02, "O": 69.14, "Ta": 22.84}, "method": "One cell of this glass, which learned potentials quenched from the melt and DFT then relaxed. One cell's values scatter about the glass's. Springs kept the hot anions from pairing. So fast a quench leaves more disorder than a real glass has, and the composition may really crystallise or unmix. VASP then calculated the cells in r²SCAN+rVV10 at one k-point, without spin. A cell counts as relaxed if no force is over 0.15 eV/Å. A learned potential proposes how the ions follow a strain or a field, and directions in which it slides are pinned. That can leave one cell's modulus a fifth too high. The moduli are Voigt's averages, an upper bound. Neighbours are counted within 1.32 times the cation's usual distance to its three nearest anions, and their means are over the cations. The mean bond length averages each kind of bond's median. The formation energy is from the elements' crystals and molecules, whose runs had their own cutoff and k-meshes, with no correction. The electrons' responses are plain r²SCAN's. The spectrum is of independent electrons on a finer mesh, with the empty bands raised by HSE06's shift. Tauc's line is fitted where α is 30,000 to 200,000 per cm, and no gap is given where it ends well below the cells' lowest transitions. The index is at 633 nm, from ε∞ in a finite field, with that spectrum's dispersion.", "check_against_measurements": {"summary": "Against measurements on dense films and bulk glasses of oxides and oxynitrides, this method's mean error, and its root-mean-square error in a change, were: density 1% low and 5% (45 cases); Young's modulus 18% low and 21% (29 cases); index 1% high and 3% (34 cases); dielectric constant κ 3% low and 37% (76 cases); Tauc gap 13% low and 23% (31 cases, and 1 with no value). Over amorphous materials of all sorts, they were 1% high and 2% for 50 bond lengths, and 1% high and 13% for 53 coordination numbers. No formation energy or thermal conductivity was compared.", "properties": {"density": {"bar": "met", "least_change_taken_as_resolved": "12%"}, "Young's modulus": {"bar": "missed, with an error in a change of 21% (23% among films), against a bar of 11% and 64% for predicting no change", "least_change_taken_as_resolved": "26%"}, "refractive index": {"bar": "missed, with an error in a change of 4.1% among films, against a bar of 3.5% and 19% for predicting no change", "least_change_taken_as_resolved": "7%"}, "dielectric constant κ": {"bar": "missed, with an error in a change of 37% (45% among films), against a bar of 15% and 90% for predicting no change", "least_change_taken_as_resolved": "57%"}, "Tauc gap": {"bar": "missed, with an error in a change of 23%, against a bar of 9% and 39% for predicting no change", "least_change_taken_as_resolved": "26%"}, "mean bond length": {"bar": "missed, with an error in a change of 2.7% among films, against a bar of 2% and 22% for predicting no change", "least_change_taken_as_resolved": "4%"}, "mean coordination number": {"bar": "missed, with an error in a change of 13% (15% among films), against a bar of 10% and 69% for predicting no change", "least_change_taken_as_resolved": "17%"}}}, "atoms_in_the_cell": {"Al": 8, "O": 72, "Ta": 24}, "density_g_per_cm3": 6.678, "youngs_modulus_gpa": 88.321, "mean_coordination": 5.281, "mean_bond_length_angstrom": 1.913, "formation_energy_ev_per_atom": -3.059, "bulk_modulus_gpa": 73.869, "shear_modulus_gpa": 33.951, "failures": [], "structure_from_the_learned_potential": {"cubic_cell_side_angstrom": 11.345, "positions_angstrom": {"Al": [[2.3, 6.952, 4.082], [9.04, 1.283, 2.561], [2.369, 5.97, 1.386], [10.057, 6.863, 8.733], [6.718, 10.931, 10.268], [4.563, 4.595, 3.67], [6.289, 3.152, 6.154], [7.473, 5.131, 10.242]], "O": [[2.451, 3.676, 7.335], [3.856, 0.747, 6.997], [9.66, 9.071, 5.569], [4.913, 3.133, 7.346], [6.624, 7.688, 1.26], [7.348, 1.945, 2.261], [6.922, 10.289, 5.491], [3.246, 3.65, 4.522], [3.925, 6.601, 0.587], [3.52, 5.881, 2.944], [8.903, 0.888, 4.301], [1.489, 1.443, 5.371], [8.422, 4.431, 3.449], [6.859, 7.903, 6.708], [10.178, 2.07, 7.975], [0.989, 1.339, 2.538], [4.962, 1.012, 1.009], [1.158, 10.156, 3.283], [3.549, 1.318, 3.282], [8.13, 3.817, 9.307], [11.218, 10.703, 8.747], [1.631, 1.15, 8.043], [7.183, 9.861, 8.98], [0.47, 9.306, 0.841], [9.443, 8.004, 0.542], [2.678, 10.99, 1.397], [3.569, 1.742, 9.946], [2.905, 6.114, 5.513], [6.985, 1.197, 9.744], [5.967, 5.549, 2.668], [8.933, 11.188, 7.116], [10.857, 5.66, 9.745], [5.357, 4.592, 5.31], [3.347, 8.293, 3.486], [1.144, 6.741, 0.114], [9.952, 11.269, 1.889], [5.003, 10.569, 10.374], [1.316, 6.845, 2.571], [10.49, 4.732, 4.827], [0.695, 3.037, 9.856], [6.302, 1.768, 4.874], [9.722, 6.083, 7.182], [9.174, 8.464, 8.246], [7.498, 10.355, 0.398], [1.032, 7.827, 5.032], [0.164, 8.079, 8.516], [0.565, 0.696, 11.17], [2.421, 9.665, 7.506], [0.915, 3.833, 3.297], [8.319, 6.867, 4.683], [7.728, 4.194, 6.226], [7.371, 1.878, 7.116], [2.93, 7.779, 9.526], [1.716, 4.429, 0.83], [5.714, 5.178, 10.218], [0.344, 10.396, 6.106], [10.49, 8.287, 3.005], [2.699, 5.13, 9.701], [5.821, 7.873, 3.936], [7.724, 4.615, 0.588], [5.583, 7.701, 9.438], [7.988, 9.302, 3.196], [4.502, 9.165, 1.627], [5.259, 3.274, 2.692], [5.228, 10.844, 3.337], [2.33, 10.456, 10.192], [8.162, 6.61, 9.472], [4.363, 5.864, 7.871], [10.413, 5.694, 1.716], [9.561, 1.285, 10.202], [9.934, 2.723, 2.146], [3.09, 10.51, 4.952]], "Ta": [[3.418, 10.18, 3.037], [1.716, 9.034, 9.075], [8.977, 5.407, 5.672], [8.386, 2.081, 8.859], [11.312, 9.14, 4.447], [8.02, 8.899, 1.375], [7.101, 4.092, 2.211], [4.877, 7.424, 2.188], [0.451, 11.193, 1.462], [1.036, 4.792, 10.445], [11.218, 7.555, 1.313], [3.345, 2.161, 8.098], [4.291, 6.29, 9.78], [10.483, 4.308, 2.924], [3.751, 4.805, 6.47], [7.297, 8.454, 4.835], [5.454, 1.298, 2.771], [10.164, 9.847, 7.36], [7.708, 0.596, 5.667], [1.992, 2.334, 3.839], [7.171, 8.094, 8.537], [2.186, 11.235, 6.384], [11.275, 1.326, 9.343], [3.643, 0.171, 11.063]]}}, "structure_relaxed_by_dft": {"cubic_cell_side_angstrom": 11.24, "positions_angstrom": {"Al": [[2.195, 6.945, 3.992], [8.944, 1.206, 2.529], [2.392, 5.947, 1.352], [10.012, 6.683, 8.742], [6.748, 10.835, 10.345], [4.5, 4.582, 3.613], [6.177, 3.199, 6.089], [7.474, 5.039, 10.141]], "O": [[2.348, 3.698, 7.25], [3.774, 0.757, 6.872], [9.358, 9.121, 5.432], [4.8, 3.159, 7.257], [6.754, 7.715, 1.457], [7.291, 1.928, 2.21], [6.668, 10.229, 5.598], [3.22, 3.6, 4.483], [3.965, 6.561, 0.575], [3.458, 5.86, 2.912], [8.758, 0.841, 4.259], [1.407, 1.394, 5.311], [8.343, 4.391, 3.442], [6.814, 7.881, 6.778], [10.112, 2.093, 7.88], [0.947, 1.288, 2.512], [4.953, 0.979, 0.985], [1.067, 9.992, 3.198], [3.495, 1.239, 3.227], [8.103, 3.729, 9.206], [11.108, 10.514, 8.613], [1.587, 1.076, 7.928], [7.433, 9.768, 9.153], [0.523, 9.195, 0.682], [9.373, 7.936, 0.329], [2.634, 10.866, 1.332], [3.595, 1.752, 9.823], [2.762, 6.123, 5.441], [6.895, 1.2, 9.728], [5.91, 5.513, 2.619], [8.731, 11.223, 7.128], [10.689, 5.405, 9.778], [5.276, 4.638, 5.248], [3.287, 8.243, 3.39], [1.208, 6.63, 0.021], [9.826, 11.037, 1.892], [5.037, 10.427, 10.25], [1.249, 6.847, 2.462], [10.433, 4.664, 4.768], [0.841, 2.914, 9.717], [6.183, 1.833, 4.791], [9.74, 5.948, 7.155], [9.239, 8.329, 8.05], [7.479, 10.335, 0.624], [0.764, 7.712, 4.845], [0.238, 7.76, 8.821], [0.514, 0.701, 11.052], [2.247, 9.472, 7.392], [0.926, 3.796, 3.217], [8.258, 6.84, 4.705], [7.632, 4.193, 6.194], [7.17, 1.898, 7.048], [3.042, 7.792, 9.484], [1.793, 4.354, 0.838], [5.726, 5.093, 10.092], [0.221, 10.286, 5.925], [10.101, 8.34, 2.723], [2.749, 5.062, 9.603], [5.713, 7.777, 3.996], [7.74, 4.576, 0.585], [5.663, 7.656, 9.497], [7.791, 9.375, 3.332], [4.559, 9.148, 1.593], [5.18, 3.258, 2.623], [5.243, 10.76, 3.354], [2.32, 10.432, 10.04], [8.197, 6.506, 9.405], [4.335, 5.913, 7.779], [10.311, 5.635, 1.648], [9.457, 1.107, 10.027], [9.845, 2.642, 2.114], [3.026, 10.363, 4.869]], "Ta": [[3.441, 10.124, 2.964], [1.677, 8.912, 9.076], [8.933, 5.351, 5.643], [8.283, 1.989, 8.736], [11.012, 9.086, 4.269], [8.205, 8.912, 1.544], [7.043, 4.049, 2.172], [4.929, 7.404, 2.201], [0.466, 11.047, 1.413], [1.09, 4.675, 10.355], [11.089, 7.444, 1.104], [3.26, 2.182, 7.998], [4.313, 6.255, 9.717], [10.38, 4.248, 2.872], [3.657, 4.847, 6.407], [7.194, 8.423, 4.901], [5.427, 1.302, 2.755], [9.968, 9.856, 7.214], [7.52, 0.609, 5.619], [1.961, 2.291, 3.805], [7.233, 8.04, 8.589], [2.138, 11.066, 6.319], [11.198, 1.271, 9.207], [3.684, 0.173, 10.915]]}}, "run_times": ["melt and quench on the learned potential PET-MAD-S 1.6 (with VASP's single points, to correct its pressure), 6 runs (97 to 104 atoms): 4,974 to 9,202 s each on 4 vCPUs (AMD EPYC, Intel Xeon).", "r²SCAN+rVV10 relaxation in VASP, 6 runs (97 to 104 atoms): 407 to 1,463 s each on 16 vCPUs (AMD EPYC, Intel Xeon).", "r²SCAN response to a field in VASP, 4 runs (97 to 104 atoms): 1,115 to 2,388 s each on 16 vCPUs (AMD EPYC, Intel Xeon).", "r²SCAN+rVV10 force constants in VASP, 4 runs (97 to 104 atoms): 504 to 847 s each on 16 vCPUs (AMD EPYC, Intel Xeon).", "r²SCAN+rVV10 elastic constants in VASP, 6 runs (97 to 104 atoms): 662 to 1,442 s each on 16 vCPUs (AMD EPYC).", "HSE06 levels in VASP, 4 runs (97 to 104 atoms): 165 to 269 s each on 16 vCPUs (AMD EPYC, Intel Xeon).", "r²SCAN optical spectrum in VASP, 4 runs (97 to 104 atoms): 478 to 1,072 s each on 16 vCPUs (AMD EPYC).", "r²SCAN response to a field in VASP (again, by damped steps, as the Born charges had missed their sum rule) (104 atoms): 1,782 s on 16 vCPUs (Intel Xeon)."]}